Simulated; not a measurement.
{"formula": "C14H13AgBF4N5", "space_group": "P-1", "property": "surface energy and band edges", "of": {"face": "(0 1 0)", "termination": "H (out of HF), with F at 0.14 Å, F (out of HF) at 0.44 Å and H at 0.83 Å beneath it as cut"}, "method": {"name": "r²SCAN+rVV10 on a slab, with HSE06 for the band edges that are marked so", "program": "dft", "known_error": "In our tests on ten faces, ionisation energies were on average 0.4 eV off in HSE06 and 0.8 in r²SCAN, and up to 1.1 and 1.7 too low (MgO), and seven faces' affinities 0.3 and 0.4 eV off on average, and up to 0.9 and 1.2; the surface energy is untested."}, "notes": ["Layers, chains or molecules can stay where the learned potential left them, with forces under the limit, so the outer atoms' moves are unsure.", "The cut isn't flat, but goes round some atoms.", "The cut breaks no bond between nearest neighbours.", "The slab is bare and stoichiometric. A learned potential (PET-OMat) chose its cut and starting positions, from which r²SCAN+rVV10 relaxed it, with its middle held. A reconstruction may have been missed.", "The remaining notes are on the crystal's structure and ground state.", "r²SCAN+rVV10 puts Cu's and Ag's filled d levels too high, so such a compound's gap is typically 0.6 to 1.1 eV too narrow, and can close."], "structure": {"cell": {"a": 7.238, "b": 9.537, "c": 11.893, "alpha": 74.94, "beta": 75.02, "gamma": 84.24}, "sites": [["Ag", "2i", 0.2096, 0.4817, 0.4755], ["B", "2i", 0.3135, 0.0918, 0.7938], ["C", "2i", 0.0585, 0.3456, 0.0913], ["C", "2i", 0.0947, 0.2878, 0.2094], ["C", "2i", 0.1192, 0.1388, 0.2549], ["C", "2i", 0.1066, 0.3801, 0.2809], ["C", "2i", 0.1455, 0.0886, 0.3701], ["C", "2i", 0.1507, 0.1869, 0.4366], ["C", "2i", 0.2042, 0.7673, 0.2112], ["C", "2i", 0.234, 0.8316, 0.0842], ["C", "2i", 0.3403, 0.7336, 0.5468], ["C", "2i", 0.3565, 0.5144, 0.6847], ["C", "2i", 0.3832, 0.8095, 0.6213], ["C", "2i", 0.4049, 0.5825, 0.7632], ["C", "2i", 0.4148, 0.7339, 0.7312], ["C", "2i", 0.4391, 0.4932, 0.8751], ["N", "2i", 0.0154, 0.4817, 0.057], ["N", "2i", 0.1351, 0.3314, 0.391], ["N", "2i", 0.1801, 0.716, 0.313], ["N", "2i", 0.3231, 0.5889, 0.5792], ["N", "2i", 0.488, 0.5511, 0.9491], ["H", "2i", 0.0676, 0.2716, 0.0335], ["H", "2i", 0.1135, 0.0642, 0.2014], ["H", "2i", 0.0933, 0.4967, 0.2475], ["H", "2i", 0.1022, 0.8875, 0.0654], ["H", "2i", 0.1625, -0.0265, 0.4077], ["H", "2i", 0.1709, 0.1535, 0.5271], ["H", "2i", 0.2757, 0.7475, 0.0342], ["H", "2i", 0.3194, 0.7867, 0.4585], ["H", "2i", 0.3419, 0.3976, 0.7077], ["H", "2i", 0.3483, 0.909, 0.0561], ["H", "2i", 0.3909, 0.9269, 0.5939], ["H", "2i", 0.4202, 0.3764, 0.895], ["H", "2i", 0.448, 0.7906, 0.7911], ["F", "2i", 0.1711, -0.0113, 0.8307], ["F", "2i", 0.2699, 0.1887, 0.8688], ["F", "2i", 0.3211, 0.1694, 0.6745], ["F", "2i", 0.491, 0.0214, 0.8007]], "relaxed_in": "r²SCAN+rVV10", "starting_structure": "a measured one from the Crystallography Open Database", "slab": {"atoms": 228, "thickness_A": 27.6, "surface_cell": {"a": 7.24, "b": 11.89, "gamma": 105.0}}}, "values": {"surface_energy_J_per_m2": 0.15, "cleavage_energy_meV_per_A2": 18.6, "ionisation_energy_eV": 5.77, "electron_affinity_eV": 3.63, "ionisation_energy_hse06_eV": 6.43, "electron_affinity_hse06_eV": 3.23, "gap_at_face_eV": 2.14, "tensile_surface_stress_averaged_over_directions_N_per_m": 0.0, "outer_atoms_move_out_from_slab_middle_A": {"H": 0.04}}, "ground_state": {"method": "r²SCAN+rVV10", "program": "dft", "energy_above_hull_meV_per_atom": 271, "magnetic_order": "none"}, "notes_on_the_results": {"notes": ["The remaining notes are on the crystal's structure and ground state.", "Its volume ends 6% smaller than in the measured structure from which it began. The calculation leaves out thermal and zero-point expansion."]}, "run_times": {"this_property": ["The learned potential PET-OMat, first guess at the structure, which DFT may not use (76 atoms): 23 s on 4 vCPUs (Intel Xeon).", "The learned potential PET-OMat, screening and relaxations of candidate slabs, 6 runs: from 9 s (at most 128 atoms) to 21 min (at most 200 atoms, 10 faces) on 16 vCPUs, summing to 39 min.", "r²SCAN+rVV10 relaxation in a fixed cell, 6 runs (cell with vacuum): from 3.2 min (152 atoms, 6 k-points, 17 steps) to 9.1 min (228 atoms, 4 k-points, 15 steps) on 16 vCPUs, summing to 32 min.", "r²SCAN+rVV10 single point, 15 runs: from 8 s (76 atoms, 18 k-points) to 5.8 min (228 atoms, 30 k-points, cell with vacuum) on 16 vCPUs, summing to 18 min.", "r²SCAN+rVV10 single point with band energies, 5 runs: from 11 s (76 atoms, 12 k-points, bands at 1 k-point) to 4.4 min (228 atoms, 6 k-points, bands at 17 k-points, cell with vacuum) on 16 vCPUs, summing to 8.5 min.", "HSE06 single point with band energies (76 atoms, 12 k-points, bands at 3 k-points): 55 s on 32 vCPUs (Intel Xeon).", "HSE06 single point, 2 runs (152 atoms, 4 k-points, cell with vacuum): 3.0 to 3.5 min each on 16 vCPUs (Intel Xeon).", "Together these used 28 vCPU-hours.", "These runs were for 4 cuts of its faces together."]}}